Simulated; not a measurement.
{"formula": "GaCr2Se4", "space_group": "Fd-3m", "property": "magnetocrystalline anisotropy and orbital moments", "method": {"name": "r²SCAN with spin–orbit coupling, by second variation with a local stand-in for r²SCAN's exchange–correlation kernel in the spins' response", "program": "dft", "known_error": "We haven't tested its orbital moments against measurements."}, "notes": ["Orbital moments are means over a site's atoms, within atomic spheres, in second variation, and positive where parallel to the atom's spin.", "The finest k-mesh has 125 points, with 167 empty bands and a smearing of 0.1 eV.", "The remaining notes are on the crystal's structure and ground state.", "Without a U, r²SCAN can turn an insulating sulfide or selenide with moments into a metal, as r²SCAN did GaV₄S₈ in our tests, though most such metals had no gap in HSE06 either.", "r²SCAN can give a metal moments that are too large, or that the real one lacks, and can choose the wrong order."], "values": {"anisotropy_constant_MJ_per_m3": null, "spin_magnetisation_T": 0.52, "orbital_moments_μB": {"spins along a": {"Cr": -0.007, "Se": 0.003}}}, "structure": {"origin_choice": 2, "cell": {"a": 10.647}, "sites": [["Ga", "8a", 0.125, 0.125, 0.125], ["Cr", "16d", 0.5, 0.5, 0.5], ["Se", "32e", 0.2591, 0.2591, 0.2591]], "relaxed_in": "r²SCAN", "starting_structure": "a calculated one from the Alexandria database"}, "ground_state": {"method": "r²SCAN", "program": "dft", "energy_above_hull_meV_per_atom": 26, "magnetic_order": "ferromagnetic"}, "notes_on_the_results": {"notes": ["Spin–orbit coupling is added to the collinear state by second variation. In r²SCAN the spin moments within atomic spheres are Ga 0.06, Cr 3.20, Se −0.08 μB.", "The crystal and its order are cubic, so to second order in the coupling no direction is favoured. The fourth-order constant that is left isn't calculated. In a metal it is usually some hundredths of a MJ/m³, but can be much more where an atom has a large orbital moment."]}, "run_times": {"this_property": ["r²SCAN single point with force-theorem magnetic anisotropy (14 atoms, 5×5×5 k-mesh, spin-polarised): 84 s on 4 vCPUs (Intel Xeon)."]}}